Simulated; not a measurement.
{"formula": "ZnSnP2", "space_group": "I-42d", "property": "surface energy and band edges", "of": {"face": "(0 0 1)", "termination": "half a plane of P, with ZnSn at 1.42 Å beneath it as cut"}, "method": {"name": "r²SCAN on a slab, with HSE06 for the band edges that are marked so", "program": "dft", "known_error": "In our tests on ten faces, ionisation energies were on average 0.4 eV off in HSE06 and 0.8 in r²SCAN, and up to 1.1 and 1.7 too low (MgO), and seven faces' affinities 0.3 and 0.4 eV off on average, and up to 0.9 and 1.2; the surface energy is untested."}, "notes": ["The band edges are the crystal's own, and leave out the face's states in the gap.", "The cut leaves half of one plane on each side, and a face that ends in a whole plane can have very different values.", "The cut breaks 6.3 Sn–P (2.52 Å) and 6.3 Zn–P (2.38 Å) bonds per nm², for the two new faces together.", "The slab is bare and stoichiometric. A learned potential (PET-OMat) chose its cut and starting positions, from which r²SCAN relaxed it, with its middle held. A reconstruction may have been missed.", "The values leave out spin–orbit coupling.", "The remaining notes are on the crystal's structure and ground state.", "The gap in r²SCAN is typically 20 to 30% too narrow, by our tests."], "structure": {"cell": {"a": 5.651, "c": 11.324}, "sites": [["Zn", "4a", 0, 0, 0], ["Sn", "4b", 0, 0, 0.5], ["P", "8d", 0.2283, 0.25, 0.125]], "relaxed_in": "r²SCAN", "starting_structure": "a calculated one from the Materials Project", "slab": {"atoms": 64, "thickness_A": 22.6, "surface_cell": {"a": 5.65, "b": 11.3, "gamma": 90.0}}}, "values": {"surface_energy_J_per_m2": 0.86, "ionisation_energy_eV": 5.41, "electron_affinity_eV": 4.15, "ionisation_energy_hse06_eV": 5.65, "electron_affinity_hse06_eV": 3.97, "gap_at_face_eV": 0.8, "empty_surface_states_below_conduction_bottom_eV": 0.45, "tensile_surface_stress_averaged_over_directions_N_per_m": 1.0, "outer_atoms_move_out_from_slab_middle_A": {"P": 0.01}}, "measured": ["Measured on ZnSnP2 (chalcopyrite, I-42d): electron affinity 4.25 eV.", "Measured on ZnSnP2 (I-42d): ionisation energy 5.2 eV."], "ground_state": {"method": "r²SCAN", "program": "dft", "energy_above_hull_meV_per_atom": 0, "magnetic_order": "none"}, "notes_on_the_results": {"notes": ["Relaxing forms new P–P bonds of 2.24 Å."]}, "run_times": {"this_property": ["The learned potential PET-OMat, screening and relaxations of candidate slabs, 4 runs (at most 128 atoms): from 37 s (1 face) to 5.4 min (13 faces) on 16 vCPUs (AMD EPYC), summing to 8.3 min.", "r²SCAN relaxation in a fixed cell, 9 runs (cell with vacuum): from 29 s (24 atoms, 9 k-points, 4 steps) to 27 min (64 atoms, 24 k-points, 8 steps) on 16 vCPUs, summing to 70 min.", "r²SCAN single point, 5 runs: from 16 s (8 atoms, 63 k-points) to 78 s (16 atoms, 90 k-points) on 4 vCPUs (Intel Xeon), summing to 4.3 min.", "r²SCAN single point, 18 runs: from 21 s (48 atoms, 6 k-points, cell with vacuum) to 17 min (64 atoms, 48 k-points, cell with vacuum) on 16 vCPUs, summing to 56 min.", "r²SCAN single point with band energies, 3 runs (cell with vacuum): from 73 s (40 atoms, 9 k-points, bands at 20 k-points) to 5.7 min (64 atoms, 15 k-points, bands at 17 k-points) on 16 vCPUs (AMD EPYC), summing to 11 min.", "r²SCAN single point with band energies (8 atoms, 75 k-points, bands at 1 k-point): 11 s on 4 vCPUs (Intel Xeon).", "HSE06 single point with band energies (8 atoms, 75 k-points, bands at 2 k-points): 34 s on 16 vCPUs (AMD EPYC).", "HSE06 single point, 4 runs (cell with vacuum): from 4.5 min (24 atoms, 4 k-points) to 31 min (48 atoms, 6 k-points) on 16 vCPUs, summing to 77 min.", "Together these used 60 vCPU-hours.", "These runs were for 5 cuts of its faces together."]}}